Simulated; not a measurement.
{"material": "amorphous SiO₂/largely crystalline HfO₂ with an oxide layer of 75% Sr and 25% Zr", "family": "dipole layers between amorphous silica and largely crystalline hafnia", "design": {"dopant": "Sr", "codopant": "Zr", "share": 25}, "added_cations_1e14_per_cm2": {"Sr": 5.44, "Zr": 1.81}, "method": "Learned potentials made this structure. NEP89 quenched the two films, and PET-MAD relaxed them, and then, with every mass set to 25 u, melted the middle of the stack at 5000 K, held it at 3200 K for 4.5 ps, cooled it to 1400 K in 9 ps and then to 100 K, and relaxed it. r²SCAN at 500 eV (PAW, Γ point, dipole correction) then relaxed it for up to 12 steps, towards 0.12 eV/Å. Atoms tagged 0 stayed where the potentials put them, and those tagged 2 moved as one body. The undoped stacks' and crystalline oxides' values were calculated beforehand in the DFT code, with the same PAW files. A threshold shift is the vacuum step of a blank, which is the same stack with a layer of HfO₂, less this stack's.", "check_against_measurements": "This method missed its check: for six elements, differences between mean shifts were 0.32 V off, where 0.25 was allowed and predicting no change gives 0.44. That supports a large change's direction, and not its size. The other quantities are unchecked. Measured with Sr alone, in other stacks: the most negative of five caps of unknown dose (Kirsch et al., Applied Physics Letters, 2008), whose shifts were 0.25 to 0.6 V in size (Sivasubramani et al., VLSI Symposium 2007). No measured shift was compared for Zr.", "limits": "There is no silicon channel, gate metal or fixed charge, and the layer was put at the interface by hand. The potentials have no explicit long-range electrostatics. PET-MAD's energies favour large dipoles more than r²SCAN's do, so it probably exaggerates differences between layers. The slab's free faces can set its gap. The melt's height is fixed by an assumed volume for each oxide, which the added thickness mostly repeats.", "note": "This is one small glass. Its step scatters from glass to glass by 0.6 to 1.2 V, depending on the layer, so only the mean of many is a prediction. A state's shares are as the DFT code divides it among the atoms, and another division would give other shares.", "zero_of_the_shifts": "The blank only adds HfO₂ to HfO₂, which should shift nothing, yet its vacuum step lies 0.26 ± 0.05 V from that of the stack with no layer, for an unknown cause. So the zero of these shifts is unsure by about that much, and those from the blank were mostly more negative than the measured ones.", "threshold_shift_of_all_cells_V": {"mean": -1.057, "standard_error": 0.075, "cells": 128, "mean_from_the_stack_with_no_layer": -0.793}, "r2SCAN": {"vacuum_step_hafnia_less_silica_eV": 0.158, "slab_gap_eV": 3.718, "highest_filled_state_shares": {"O": 0.95, "Si": 0.0, "Hf": 0.05, "Zr": 0.0, "Sr": 0.0}, "lowest_empty_state_shares": {"O": 0.66, "Si": 0.23, "Hf": 0.02, "Zr": 0.0, "Sr": 0.09}, "threshold_shift_V": -1.751, "largest_force_left_eV_per_angstrom": 0.329, "dopants": {"Sr": {"effective_coordination_number": 4.93, "oxygen_bond_angstrom": 2.528, "share_of_its_oxygens_on_Si": 0.54, "share_of_its_oxygens_on_Hf": 0.58}, "Zr": {"effective_coordination_number": 5.41, "oxygen_bond_angstrom": 2.103, "share_of_its_oxygens_on_Si": 0.18, "share_of_its_oxygens_on_Hf": 0.82}}, "Si_O_Si_bridges": 43, "oxygens_on_one_Si": 10, "O_O_bonds": 0}, "structure_from_the_learned_potentials": {"cell_angstrom": [10.5, 10.5, 29.0], "elements": "O O O Si O O Si O O Si Si Si O O Si Si O Si O Si O Si Si Si O O Si O Si O O O Si Si O O Si O O Si O O Si O O O O O O O O O O Si O Si Si O O Si O O O O O O O O Si O O O O O O O Hf Hf Hf Hf Hf Hf O Hf O Hf O O O O Hf O Hf O O O Hf O O Hf O O O O O O Hf Hf O O O O Hf Hf O O O O O O O O O O Hf O O O O O Hf Hf Hf Hf O Hf O Hf O O O O O Hf O O O Zr O O O O Sr O Sr Sr Zr Sr Sr O O Sr", "tags": "100100001000001110111101111100100010100001000010111100110001100001110101211222212111111212221122221122111111212121212111212221212211222212121221111111111111111111", "positions_angstrom": [[0.711, 9.414, 13.559], [1.394, 6.51, 7.406], [8.62, 4.161, 5.148], [0.271, 6.582, 11.09], [8.257, 10.079, 8.688], [5.277, 7.773, 5.62], [3.845, 8.242, 6.188], [9.301, 0.424, 6.587], [5.686, 8.675, 9.718], [4.896, 7.31, 8.899], [1.675, 0.043, 8.774], [8.517, 4.153, 8.276], [9.757, 8.275, 7.32], [2.667, 0.768, 7.737], [7.317, 9.04, 9.723], [6.484, 4.011, 10.999], [4.995, 4.291, 11.59], [6.628, 7.547, 6.474], [4.176, 6.317, 9.933], [1.797, 8.233, 13.075], [4.028, 2.035, 9.866], [7.462, 9.984, 12.706], [4.367, 3.67, 6.191], [4.834, 8.367, 13.299], [7.734, 9.691, 11.132], [9.166, 6.66, 11.623], [8.157, 6.259, 10.395], [1.223, 7.767, 11.651], [2.022, 5.938, 6.023], [6.277, 7.185, 8.041], [7.964, 0.947, 12.991], [3.202, 4.806, 6.057], [3.911, 0.792, 6.726], [8.727, 9.536, 7.238], [6.38, 2.973, 9.66], [3.847, 7.892, 7.792], [9.825, 9.233, 14.492], [3.892, 2.138, 5.768], [4.679, 3.568, 7.78], [0.535, 7.675, 8.126], [0.061, 2.708, 6.317], [8.118, 7.633, 9.571], [7.195, 4.681, 5.819], [7.486, 8.92, 6.406], [1.434, 8.998, 8.37], [0.747, 5.16, 5.306], [8.408, 8.977, 13.668], [3.81, 9.864, 5.946], [0.191, 6.917, 9.519], [7.608, 3.58, 12.01], [5.059, 7.908, 14.792], [3.017, 5.431, 12.366], [7.202, 4.192, 7.357], [10.064, 4.243, 5.968], [5.899, 9.56, 12.955], [4.315, 5.791, 11.516], [5.148, 2.332, 8.709], [7.341, 6.294, 5.758], [0.371, 0.977, 8.573], [2.725, 1.762, 10.809], [2.172, 0.271, 10.302], [2.702, 7.331, 5.434], [9.688, 4.899, 7.419], [8.979, 2.593, 8.393], [5.714, 4.137, 5.341], [0.582, 5.168, 11.732], [6.686, 5.669, 10.65], [8.731, 4.884, 9.685], [9.943, 1.676, 7.441], [5.014, 7.034, 12.342], [5.21, 1.019, 7.722], [3.272, 8.951, 13.035], [9.944, 0.852, 23.852], [9.89, 9.591, 20.248], [8.713, 1.359, 19.052], [1.195, 3.246, 21.836], [2.948, 4.663, 22.317], [1.195, 2.0, 23.424], [8.201, 7.245, 23.427], [1.225, 3.556, 16.459], [6.447, 4.664, 22.316], [8.138, 3.154, 19.735], [5.213, 6.94, 18.708], [8.425, 8.268, 19.768], [1.508, 2.833, 10.72], [2.837, 0.384, 17.977], [2.224, 3.896, 14.698], [8.206, 8.494, 21.844], [3.009, 6.403, 16.642], [1.197, 5.773, 22.036], [9.948, 9.909, 22.33], [1.198, 8.495, 21.843], [9.659, 0.52, 17.5], [10.289, 5.047, 16.307], [9.951, 8.541, 23.806], [2.946, 8.543, 23.8], [8.196, 1.998, 23.422], [2.945, 3.296, 23.792], [1.483, 4.594, 18.167], [6.507, 5.418, 18.034], [9.946, 3.294, 23.797], [4.696, 0.525, 22.033], [0.738, 7.38, 17.928], [8.27, 9.412, 18.06], [4.681, 4.349, 18.034], [2.831, 7.333, 19.658], [4.569, 8.562, 19.692], [3.162, 5.697, 18.563], [4.698, 5.777, 22.028], [10.053, 7.062, 19.989], [6.444, 3.294, 23.788], [3.231, 4.588, 20.243], [2.944, 9.911, 22.326], [4.612, 3.173, 19.751], [2.951, 6.1, 23.845], [6.484, 4.464, 20.136], [8.198, 0.521, 22.037], [9.743, 4.39, 20.074], [0.011, 3.091, 13.376], [4.828, 9.986, 18.148], [2.946, 0.855, 23.848], [2.544, 9.474, 16.281], [1.194, 0.523, 22.039], [4.694, 3.251, 21.833], [6.446, 9.912, 22.325], [6.517, 9.386, 20.108], [6.448, 6.101, 23.844], [8.066, 6.774, 18.366], [8.202, 3.246, 21.835], [8.199, 5.774, 22.033], [1.777, 3.735, 12.646], [6.737, 0.362, 18.431], [4.695, 2.001, 23.418], [4.699, 7.247, 23.423], [9.947, 6.099, 23.849], [9.948, 4.66, 22.321], [6.286, 1.977, 19.48], [1.198, 7.246, 23.428], [0.894, 10.216, 18.255], [6.449, 8.543, 23.797], [2.869, 9.747, 20.044], [4.697, 8.499, 21.841], [6.444, 0.854, 23.846], [1.069, 8.521, 19.68], [3.399, 1.804, 19.196], [6.472, 5.733, 16.124], [9.811, 0.037, 15.417], [1.636, 7.749, 16.186], [1.741, 7.073, 14.182], [8.177, 4.2, 18.022], [2.433, 1.803, 16.644], [7.456, 0.906, 16.695], [2.314, 0.73, 14.489], [2.979, 1.907, 12.425], [7.142, 8.068, 16.086], [4.302, 5.534, 14.865], [9.939, 5.569, 18.412], [9.434, 2.254, 11.263], [8.48, 2.267, 14.882], [9.983, 7.887, 15.362], [10.219, 2.27, 16.735], [9.902, 5.647, 14.05]]}, "structure_after_r2SCAN": {"cell_angstrom": [10.5, 10.5, 29.0], "elements": "O O O Si O O Si O O Si Si Si O O Si Si O Si O Si O Si Si Si O O Si O Si O O O Si Si O O Si O O Si O O Si O O O O O O O O O O Si O Si Si O O Si O O O O O O O O Si O O O O O O O Hf Hf Hf Hf Hf Hf O Hf O Hf O O O O Hf O Hf O O O Hf O O Hf O O O O O O Hf Hf O O O O Hf Hf O O O O O O O O O O Hf O O O O O Hf Hf Hf Hf O Hf O Hf O O O O O Hf O O O Zr O O O O Sr O Sr Sr Zr Sr Sr O O Sr", "tags": "100100001000001110111101111100100010100001000010111100110001100001110101211222212111111212221122221122111111212121212111212221212211222212121221111111111111111111", "positions_angstrom": [[0.464, 9.16, 13.506], [1.394, 6.51, 7.406], [8.62, 4.161, 5.148], [0.194, 6.488, 11.038], [8.257, 10.079, 8.688], [5.277, 7.773, 5.62], [3.845, 8.242, 6.188], [9.301, 0.424, 6.587], [5.616, 8.698, 9.696], [4.896, 7.31, 8.899], [1.675, 0.043, 8.774], [8.517, 4.153, 8.276], [9.757, 8.275, 7.32], [2.667, 0.768, 7.737], [7.223, 9.159, 9.734], [6.471, 4.058, 10.958], [4.977, 4.251, 11.528], [6.628, 7.547, 6.474], [4.145, 6.244, 9.833], [1.648, 8.074, 13.02], [4.088, 1.977, 9.878], [7.156, 10.002, 12.702], [4.367, 3.67, 6.191], [4.631, 8.245, 13.233], [7.47, 10.057, 11.062], [9.108, 6.64, 11.597], [8.091, 6.326, 10.366], [1.204, 7.64, 11.543], [2.022, 5.938, 6.023], [6.277, 7.185, 8.041], [7.55, 0.93, 13.254], [3.202, 4.806, 6.057], [3.911, 0.792, 6.726], [8.727, 9.536, 7.238], [6.406, 2.983, 9.645], [3.847, 7.892, 7.792], [9.493, 8.761, 14.24], [3.892, 2.138, 5.768], [4.679, 3.568, 7.78], [0.535, 7.675, 8.126], [0.061, 2.708, 6.317], [8.047, 7.77, 9.688], [7.195, 4.681, 5.819], [7.486, 8.92, 6.406], [1.434, 8.998, 8.37], [0.747, 5.16, 5.306], [8.148, 8.818, 13.304], [3.81, 9.864, 5.946], [0.095, 6.886, 9.471], [7.611, 3.671, 11.984], [4.902, 7.724, 14.692], [2.87, 5.213, 12.183], [7.202, 4.192, 7.357], [10.064, 4.243, 5.968], [5.622, 9.478, 12.838], [4.172, 5.681, 11.41], [5.148, 2.332, 8.709], [7.341, 6.294, 5.758], [0.371, 0.977, 8.573], [2.751, 1.698, 10.766], [2.211, 0.202, 10.283], [2.702, 7.331, 5.434], [9.688, 4.899, 7.419], [8.979, 2.593, 8.393], [5.714, 4.137, 5.341], [0.409, 5.037, 11.636], [6.633, 5.718, 10.638], [8.644, 4.969, 9.631], [9.943, 1.676, 7.441], [4.782, 6.952, 12.237], [5.21, 1.019, 7.722], [3.086, 8.868, 12.989], [9.407, 0.304, 23.581], [9.346, 9.062, 19.941], [8.137, 0.836, 18.784], [0.657, 2.697, 21.565], [2.41, 4.114, 22.046], [0.657, 1.452, 23.153], [7.663, 6.696, 23.156], [0.709, 3.035, 16.143], [5.909, 4.115, 22.045], [7.575, 2.621, 19.477], [4.674, 6.382, 18.466], [7.891, 7.738, 19.506], [1.563, 2.768, 10.564], [2.361, -0.117, 17.812], [1.949, 3.553, 14.575], [7.669, 7.946, 21.573], [2.534, 6.076, 16.467], [0.659, 5.225, 21.766], [9.41, 9.36, 22.059], [0.661, 7.946, 21.572], [9.269, -0.069, 17.4], [9.623, 4.371, 15.968], [9.413, 7.992, 23.535], [2.409, 7.994, 23.529], [7.658, 1.449, 23.151], [2.407, 2.747, 23.521], [0.945, 4.14, 17.794], [5.973, 4.905, 17.762], [9.408, 2.745, 23.526], [4.158, -0.024, 21.762], [0.097, 6.894, 17.596], [7.734, 8.921, 17.798], [4.174, 3.812, 17.746], [2.283, 6.792, 19.369], [4.042, 8.021, 19.444], [2.676, 5.164, 18.292], [4.16, 5.229, 21.758], [9.517, 6.511, 19.724], [5.906, 2.746, 23.517], [2.683, 4.063, 19.957], [2.407, 9.362, 22.055], [4.095, 2.659, 19.496], [2.414, 5.552, 23.574], [5.961, 3.966, 19.854], [7.661, -0.028, 21.766], [9.194, 3.859, 19.74], [-0.169, 2.81, 13.107], [4.274, 9.478, 17.968], [2.408, 0.306, 23.577], [2.138, 9.077, 16.077], [0.656, -0.026, 21.768], [4.156, 2.702, 21.562], [5.908, 9.363, 22.054], [5.989, 8.804, 19.854], [5.91, 5.552, 23.573], [7.557, 6.239, 18.07], [7.664, 2.697, 21.564], [7.661, 5.225, 21.762], [1.572, 3.552, 12.506], [6.193, -0.153, 18.189], [4.157, 1.452, 23.147], [4.162, 6.698, 23.152], [9.409, 5.55, 23.578], [9.41, 4.112, 22.05], [5.744, 1.448, 19.285], [0.66, 6.697, 23.157], [0.472, 9.64, 18.076], [5.911, 7.994, 23.526], [2.35, 9.192, 19.82], [4.16, 7.951, 21.57], [5.906, 0.306, 23.575], [0.541, 7.932, 19.436], [2.851, 1.294, 19.05], [6.056, 5.183, 15.832], [9.28, -0.791, 15.497], [1.174, 7.385, 15.961], [1.728, 6.849, 14.028], [7.564, 3.584, 17.694], [1.959, 1.361, 16.479], [6.584, 0.483, 16.434], [2.396, 0.466, 14.35], [2.926, 1.809, 12.378], [7.004, 7.553, 15.855], [3.871, 5.361, 14.67], [9.421, 5.033, 18.1], [9.032, 1.817, 11.369], [7.642, 2.305, 15.408], [9.623, 7.247, 14.784], [9.738, 1.668, 16.548], [9.19, 4.976, 13.592]]}, "run_times": ["melt and quench of 2 cells with the learned potential PET-MAD, 64 runs (162 atoms): 3,407 to 6,170 s each on 4 vCPUs (AMD EPYC).", "r²SCAN relaxation, 128 runs (162 atoms): 111 to 1,262 s each on 16 vCPUs (AMD EPYC, Intel Xeon).", "HSE06 single point, 4 runs (162 atoms): 439 to 702 s each on 16 vCPUs (AMD EPYC)."]}